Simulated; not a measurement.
{"formula": "La5Sn3Br", "space_group": "P6_3/mcm", "property": "Bader charges", "method": {"name": "r²SCAN, with Bader's analysis of the density", "program": "our DFT code", "known_error": "In our tests on over 100 crystals, our DFT code's and VASP's mean charges of an element differed by 0.01 e in the median, and by about 0.3 e at most, in perchlorates, where our DFT code's match a calculation with all the electrons."}, "notes": ["Sites are numbered by element in the order of the structure's list, and are given only where an element's atoms differ by 0.05 e or more.", "A Bader charge is not an oxidation state: in a salt it's usually smaller, and in an alloy it also counts how the atoms share the space.", "Our own script averages the atoms' charges, and gives any maximum of the density on a bond between two like atoms of a non-metal or metalloid to those atoms.", "Electrons between the atoms, as in an electride, count as an atom's unless the density has a maximum there.", "The values leave out spin–orbit coupling.", "The remaining notes are on the crystal's structure and ground state.", "r²SCAN can give a metal moments that are too large, or that the real one lacks, and can choose the wrong order."], "structure": {"cell": {"a": 9.71, "c": 7.042}, "sites": [["La", "4d", "1/3", "2/3", 0], ["La", "6g", 0.2698, 0, 0.25], ["Sn", "6g", 0.6138, 0, 0.25], ["Br", "2b", 0, 0, 0]], "relaxed_in": "r²SCAN", "starting_structure": "a measured one from the Crystallography Open Database"}, "values": {"mean_charges_e": {"La": 1.3, "Sn": -1.87, "Br": -0.86}, "charges_of_unlike_sites_e": {"La1": 1.16, "La2": 1.39}, "mean_basin_volumes_Å3": {"La": 26.1, "Sn": 43.0, "Br": 28.0}}, "ground_state": {"method": "r²SCAN", "program": "our DFT code", "energy_above_hull_meV_per_atom": 0, "magnetic_order": "ferromagnetic"}, "run_times": {"this_property": ["Our DFT code, r²SCAN single point with Bader charges (18 atoms, 175 k-points, spin-polarised): 71 s on 16 vCPUs (AMD EPYC)."]}}